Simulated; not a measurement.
{"formula": "Rb2IClF6", "space_group": "P1", "property": "effective masses", "method": {"name": "r²SCAN without spin–orbit coupling or phonons, as the bare bands' conductivity masses, averaged over each edge's carriers at 300 K", "program": "The DFT code and BoltzTraP2 26.3.1"}, "notes": ["A carrier's mass is the harmonic mean over directions.", "The distance to the next band is the least at one k-point, among the states within 0.1 eV of the edge.", "Spin–orbit coupling on its heavy atoms can change the masses markedly.", "Values are capped at 50 mₑ. A heavier mass is only rough, and the interpolation's noise can make it far too light.", "Coordinates of k are in the reciprocal axes of the conventional cell.", "The remaining notes are on the crystal's structure and ground state.", "The gap of a halide in r²SCAN is typically 25 to 35% too narrow, by our tests.", "With spin–orbit coupling a gap in r²SCAN is usually too narrow, so it needn't be nearer the real one than the gap without."], "caution": "Some of these results are doubtful; see the notes after them.", "structure": {"cell": {"a": 4.863, "b": 7.089, "c": 7.684, "alpha": 63.48, "beta": 60.74, "gamma": 77.68}, "sites": [["Rb", "1a", 0, 0, 0], ["Rb", "1a", 0.3678, 0.5754, 0.7111], ["I", "1a", 0.217, 0.2779, 0.3635], ["Cl", "1a", 0.7666, 0.9048, 0.7212], ["F", "1a", 0.1073, 0.2325, 0.1639], ["F", "1a", -0.065, 0.3532, 0.6482], ["F", "1a", 0.1033, 0.572, 0.2372], ["F", "1a", 0.474, 1.016, 0.375], ["F", "1a", 0.5768, 0.3803, 0.0856], ["F", "1a", 0.5071, 0.3539, 0.4272]], "relaxed_in": "r²SCAN", "starting_structure": "a calculated one from the Alexandria database"}, "values": {"electron_mass_mₑ": 5.4, "electron_masses_by_direction_mₑ": {"along a": 1.9, "at 18° from the normal to the ac plane": 40, "at 16° from [1−1−1]": "over 50"}, "electron_density_of_states_mass_mₑ": 10, "effective_density_of_conduction_states_at_300_K_per_cm3": 8.2e+20, "conduction_bottom_at": "zone-boundary point k = (0.5, 0, 0)", "distance_to_the_next_conduction_band_eV": 0.27, "hole_mass_mₑ": 12, "hole_masses_by_direction_mₑ": {"along [11−1]": 4.7, "at 30° from [1−10]": "over 50", "at 18° from c": "over 50"}, "hole_density_of_states_mass_mₑ": 16, "effective_density_of_valence_states_at_300_K_per_cm3": 1.6e+21, "valence_top_at": "near k = (0.11, −0.3, 0.34)", "distance_to_the_next_valence_band_eV": 0.02}, "ground_state": {"method": "r²SCAN", "program": "dft", "energy_above_hull_meV_per_atom": 19, "magnetic_order": "none"}, "notes_on_the_results": {"notes": ["Electrons, whose edge lies at the zone-boundary point k = (0.5, 0, 0): 1.92 mₑ along a, 40.3 at 18° from the normal to the ac plane and 85 at 16° from [1−1−1], with a harmonic mean of 5.38. Their density-of-states mass, with all bands and valleys, is 10.2 mₑ. At the edge's own wavevector, the next band lies 0.35 eV higher. Among the states within 0.1 eV of the edge, that vertical distance falls to about 0.27 eV.", "Holes, whose edge lies at a point near k = (0.11, −0.3, 0.34): 4.69 mₑ along [11−1], 51 at 30° from [1−10] and 78 at 18° from c, with a harmonic mean of 12.2. Their density-of-states mass, with all bands and valleys, is 16.0 mₑ. At the edge's own wavevector, the next band lies 0.19 eV lower. Among the states within 0.1 eV of the edge, that vertical distance falls to about 0.02 eV.", "The remaining notes are on the crystal's structure and ground state.", "The crystal's relaxation moved far from the starting structure."], "on_the_method": {"known_error": "We have no test on bands as narrow as its electrons' and holes', whose masses depend strongly on the functional, and whose real carriers often hop as small polarons."}}, "run_times": {"this_property": ["r²SCAN single point with band energies, 4 runs (10 atoms, 45 k-points): from 15 s (bands at 146 k-points) to 38 s (bands at 320 k-points) on 16 vCPUs (Intel Xeon), summing to 93 s.", "r²SCAN single point with band energies (10 atoms, 45 k-points, bands at 2 k-points): 17 s on 4 vCPUs (Intel Xeon).", "BoltzTraP2, band interpolation and Boltzmann transport (10 atoms, 5 bands, 411 irreducible k-points): 5 s on 4 vCPUs (AMD EPYC).", "Together these used 26 vCPU-minutes."]}}